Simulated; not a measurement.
{"formula": "SrRhCu", "space_group": "Imma", "property": "plasma frequency and Fermi velocity", "method": {"name": "r²SCAN", "program": "The DFT code and BoltzTraP2 26.3.1", "known_error": "In our tests on 28 metals, its plasma frequencies missed the measured ones by 13% in the median and were mostly too high, most of all in the magnets Fe and FeSn, at 1.7 and 2.6 times the measured."}, "notes": ["BoltzTraP2 interpolated the bands from 308 irreducible k-points. The sums over the Fermi surface are at 300 K, without spin–orbit coupling. The plasma frequency is Drude's, unscreened. All electrons are taken to have one mean free path λ, which isn't calculated. Correlations that make electrons heavier are left out."], "values": {"plasma_frequency_eV": 3.15, "rms_fermi_velocity_1e5_m_per_s": 3.27, "resistivity_times_mean_free_path_1e-16_ohm_m2": 17.7, "lowest_plasma_frequency_eV": 2.68, "highest_plasma_frequency_eV": 3.74, "resistivity_times_mean_free_path_along_best_axis_1e-16_ohm_m2": 14.3, "resistivity_times_mean_free_path_along_worst_axis_1e-16_ohm_m2": 20.3}, "structure": {"cell": {"a": 5.273, "b": 5.582, "c": 7.54}, "sites": [["Sr", "4e", 0, 0.25, 0.6274], ["Rh", "4a", 0, 0, 0], ["Cu", "4c", 0.25, 0.25, 0.25]], "relaxed_in": "r²SCAN", "starting_structure": "a calculated one from the Alexandria database"}, "ground_state": {"method": "r²SCAN", "program": "dft", "energy_above_hull_meV_per_atom": 15, "magnetic_order": "none"}, "notes_on_the_results": {"notes": ["The plasma frequency is 3.74 eV along b, 2.95 along c and 2.68 along a, with a root mean square of 3.15. On their own k-mesh, these sums have 0.66 states per eV and atom at the Fermi level.", "The resistivity times λ is 14.3 × 10⁻¹⁶ Ω m² along b, 20.0 along c and 20.3 along a, with a harmonic mean of 17.7."]}, "run_times": {"this_property": ["r²SCAN single point with band energies (6 atoms, 400 k-points, bands at 125 k-points): 18 s on 4 vCPUs (AMD EPYC).", "r²SCAN single point with band energies, 2 runs (6 atoms, 400 k-points): 9 s (bands at 308 k-points) and 10 s (bands at 320 k-points) on 16 vCPUs (AMD EPYC).", "BoltzTraP2, band interpolation and Boltzmann transport, 2 runs (6 atoms, 5 bands): 8 s (125 irreducible k-points) and 8 s (308 irreducible k-points) on 4 vCPUs (Intel Xeon).", "Together these used 7.3 vCPU-minutes."]}}